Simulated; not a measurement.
{"formula": "BaCuO2", "space_group": "P4/mmm", "property": "magnetic ground state among collinear orders", "method": {"name": "r²SCAN+U (U = 3 eV on Cu)", "program": "our DFT code", "known_error": "It can choose the wrong order, or give one to a crystal that really has none, and on three antiferromagnets of divalent Cu in our tests, r²SCAN with a U made the strongest coupling 1.3 to 1.9 times the measured one. Its competing phases and elements may have used any of our builds. Put on one zero, their energies agreed within 0.13 meV per atom in nine of ten, but about one magnetic run in fifty ended in another state."}, "notes": ["The moments are spins alone, and a site's is that within a sphere whose radius is about 0.4 of its atom's shortest bond.", "In our tests on ten oxides and oxychlorides of divalent Cu, the gap in r²SCAN with a U missed measured ones by 0.4 eV on average, and was from 1.0 too narrow to 0.4 too wide."], "caution": "Some of these results are doubtful; see the notes after them.", "values": {"magnetic_order": "antiferromagnetic", "kind_of_order_is_decided_in_this_method": true, "net_moment_μB_per_formula_unit": 0.0, "site_moments_μB": {"Cu": [0.52, -0.52]}, "list_of_orders": [{"order": "the ground state's order (spins opposed in all of the Cu–Cu pairs at 3.81 Å and all at 3.99 Å)", "energy_meV_per_magnetic_atom": -99}, {"order": "spins opposed in none of the Cu–Cu pairs at 3.81 Å and all at 3.99 Å", "energy_meV_per_magnetic_atom": -98}, {"order": "parallel spins (0.1 μB on Cu)", "energy_meV_per_magnetic_atom": 0}, {"order": "spins opposed in none of the Cu–Cu pairs at 3.81 Å and half at 3.99 Å", "energy_meV_per_magnetic_atom": 2.4}]}, "structure": {"cell": {"a": 3.986, "c": 3.812}, "sites": [["Ba", "1a", 0, 0, 0], ["Cu", "1d", 0.5, 0.5, 0.5], ["O", "2e", 0, 0.5, 0.5]], "relaxed_in": "r²SCAN+U (U = 3 eV on Cu)", "starting_structure": "a calculated one from the Alexandria database"}, "ground_state": {"method": "r²SCAN+U", "program": "our DFT code", "energy_above_hull_meV_per_atom": 65}, "repeats": [{"of": "relaxation and ground state", "report": ["VASP relaxed BaCuO₂ again in r²SCAN+U, from our DFT code's structure and magnetic order, with VASP's own PAW files. Our DFT code's values are in brackets.", "It has space group P4/mmm, with a = 3.982 Å (3.986 Å), c = 3.813 Å (3.812 Å).", "Formation energy: −1.817 eV per atom (−1.848).", "Volume: 15.12 Å³ per atom (15.14).", "Gap: 0.88 eV (0.47).", "Largest site moment: 0.59 μB (0.52).", "VASP's U acts within its atomic spheres, on other orbitals than our DFT code's, so the codes differ more than they would without a U. In our tests VASP's gaps were 0.1 to 0.4 eV larger with divalent Cu, and up to 0.3 smaller with monovalent. It bound monovalent Cu more weakly against divalent, by 0.3 to 0.5 eV for each Cu atom, where our DFT code matches the measured enthalpies by which its U was chosen. VASP's fitted energies for Cu and O were matched to our DFT code's results, so the formation energies agree partly by construction.", "The repeat ended in the magnetic order that it was started in.", "VASP can't search for the lowest filling of the d orbitals, so it was started from the one that our DFT code found, and kept that. Started from free atoms instead, it finds the same filling."], "run_times": {"this_calculation": ["The learned potential PET-OMat, finite-difference Hessian to precondition DFT's relaxation (8 atoms): 9 s on 4 vCPUs (Intel Xeon).", "VASP, r²SCAN+U relaxation (8 atoms, 7×7×7 k-mesh, spin-polarised, 2 steps): 5.4 min on 16 vCPUs (Intel Xeon).", "VASP, r²SCAN+U single point (8 atoms, 7×7×7 k-mesh, spin-polarised): 14 min on 4 vCPUs (AMD EPYC).", "VASP, r²SCAN+U single point with band energies (8 atoms, 7×7×7 k-mesh, bands at 107 k-points, spin-polarised): 5.8 min on 16 vCPUs (Intel Xeon).", "Together these used 3.9 vCPU-hours."]}}], "notes_on_the_results": {"notes": ["By their coarse meshes of k-points, the list's energies can be several meV off.", "The crystal lies 65 meV per atom above another structure of this formula, one from the Materials Project in space group Cmcm.", "Spins are opposed in all of the Cu–Cu pairs at 3.81 Å and in all at 3.99 Å. The spins form alternating (111) layers, 2.3 Å apart. The pairs that O bridges at over 140° are Cu–O–Cu at 3.99 Å (180°), all opposed.", "This is the lowest state found from nine collinear starts. The list's distances and energies, per Cu, are from rougher runs with fewer k-points, on the structure relaxed from parallel spins. With the full k-points, and relaxed only where that promised a gain, this state lies 105 meV per Cu below the state without moments. Relaxing this order promised next to no gain, so its structure is the one to which the parallel start relaxed. The list leaves out further states, from +2.8 up. In the list, the states at 0 and +2.4 are metals.", "The electrons with a U may settle in several states, and this is the lowest that a search found in this cell."]}}